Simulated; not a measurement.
{"formula": "Ba3LuRuIrO9", "space_group": "P6_3mc", "property": "electric field gradients and quadrupole couplings", "method": {"name": "r²SCAN", "program": "dft", "known_error": "These runs use the DFT code's usual PAW data, as the ground state did."}, "notes": ["The gradients are for atoms at rest. Vzz is the tensor's principal value of largest size. A coupling is the size of eQVzz/h, for the isotope's tabulated quadrupole moment Q (Stone, IAEA, INDC(NDS)-0833, 2021). A site's number counts its element's sites in the structure's order.", "Spin–orbit coupling is left out, which can move the gradients at and beside Lu and Ir. In our tests it moved some heavy elements' by next to nothing, and Bi's in Bi₂Se₃ by over half.", "The gradients are those of the magnetic state, whose order, uneven filling of the orbitals or slight distortion can give a site a gradient or an asymmetry that the structure's symmetry forbids. Where it makes a site's atoms differ, the largest is given. An NQR line leaves out the hyperfine field of that order, which would split it.", "The gradient at Ru depends on how its open d shell is filled, which spin–orbit coupling, left out here, can change. In our tests on four salts of Fe with nearly degenerate d orbitals, the splittings were mostly 1.6 to 3 times too large.", "The remaining notes are on the crystal's structure and ground state.", "The magnetic orders were compared without spin–orbit coupling, which is strong on Ru, and can change which is lowest.", "r²SCAN can choose the wrong magnetic order, or give one to a crystal that really has none."], "caution": "The crystal's structure or ground state is in some doubt; see the notes after the results.", "structure": {"cell": {"a": 5.856, "c": 14.414}, "sites": [["Ba", "2a", 0, 0, 0], ["Ba", "2b", "1/3", "2/3", 0.1552], ["Ba", "2b", "1/3", "2/3", 0.8394], ["Lu", "2a", 0, 0, 0.2485], ["Ru", "2b", "1/3", "2/3", 0.4123], ["Ir", "2b", "1/3", "2/3", 0.5859], ["O", "6c", 0.1755, 0.8245, 0.3376], ["O", "6c", 0.1749, 0.8251, 0.6655], ["O", "6c", 0.49, 0.51, 0.4977]], "relaxed_in": "r²SCAN", "starting_structure": "a calculated one from the Materials Project"}, "values": {"sites": {"Ba1": {"Vzz_1e21_V_per_m2": 3.48, "asymmetry": 0.08, "isotope": "137Ba", "quadrupole_coupling_size_MHz": 19.9, "highest_NQR_line_MHz": 9.94}, "Ba2": {"Vzz_1e21_V_per_m2": 4.25, "asymmetry": 0.0, "isotope": "137Ba", "quadrupole_coupling_size_MHz": 24.3, "highest_NQR_line_MHz": 12.1}, "Ba3": {"Vzz_1e21_V_per_m2": 1.09, "asymmetry": 0.14, "isotope": "137Ba", "quadrupole_coupling_size_MHz": 6.24, "highest_NQR_line_MHz": 3.13}, "Lu": {"Vzz_1e21_V_per_m2": 2.92, "asymmetry": 0.05, "isotope": "175Lu", "quadrupole_coupling_size_MHz": 246, "highest_NQR_line_MHz": 52.8}, "Ru": {"Vzz_1e21_V_per_m2": 2.54, "asymmetry": 0.15, "isotope": "101Ru", "quadrupole_coupling_size_MHz": 28.3, "highest_NQR_line_MHz": 8.44}, "Ir": {"Vzz_1e21_V_per_m2": 38.5, "asymmetry": 0.1, "Vzz_axis": "along c", "isotope": "191Ir", "quadrupole_coupling_size_MHz": 760, "highest_NQR_line_MHz": 381}, "O1": {"Vzz_1e21_V_per_m2": 5.77, "asymmetry": 0.16, "isotope": "17O", "quadrupole_coupling_size_MHz": 3.57, "highest_NQR_line_MHz": 1.07}, "O2": {"Vzz_1e21_V_per_m2": 7.99, "asymmetry": 0.39, "isotope": "17O", "quadrupole_coupling_size_MHz": 4.95, "highest_NQR_line_MHz": 1.44}, "O3": {"Vzz_1e21_V_per_m2": -7.67, "asymmetry": 0.23, "isotope": "17O", "quadrupole_coupling_size_MHz": 4.75, "highest_NQR_line_MHz": 1.41}}}, "ground_state": {"method": "r²SCAN", "program": "dft", "energy_above_hull_meV_per_atom": 2, "magnetic_order": "antiferromagnetic"}, "notes_on_the_results": {"notes": ["Among the atoms of Ir, Vzz lies along 2 different directions.", "By Löwdin's projections in the DFT code, Ir's d orbitals hold 7.00 electrons, and dxy + dx²−y² − (dxz + dyz)/2 − dz² is +0.52, with z along the axis of Vzz. These counts move charge from anions to cations, so they compare only between sites with like neighbours, and to about 0.03 electron. A positive imbalance makes Vzz more positive, but uneven p orbitals, which aren't counted, often outweigh it.", "The gradient at Ir is less sure than the known error says.", "The remaining notes are on the crystal's structure and ground state.", "The ground state's band edges weren't searched for again with spin–orbit coupling, so its gap with that may be too wide.", "Without a U, the gap in r²SCAN of a compound with moments on an open d shell can be several times too narrow."]}, "run_times": {"this_property": ["r²SCAN single point with electric field gradients (60 atoms, 72 k-points, spin-polarised): 85 s on 16 vCPUs (AMD EPYC).", "r²SCAN single point (60 atoms, 72 k-points, spin-polarised): 17 min on 16 vCPUs (Intel Xeon).", "Together these used 4.8 vCPU-hours."]}}